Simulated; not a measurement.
{"formula": "Sr2Rh3Sb4", "space_group": "Fmmm", "property": "orbital make-up of the electronic states", "method": {"name": "r²SCAN, with Löwdin's projections of the states", "program": "our DFT code", "known_error": "In our tests on 61 crystals, our DFT code and VASP agreed within 0.05 eV on a centre and 1 point on a share nine times in ten, but another choice of orbitals often changes a share by 10 to 60% of itself, and typically moves a centre by 0.1 eV, or by 0.3 for an early metal's d and 0.7 for a metal's p."}, "notes": ["Our DFT code projects the states on free atoms' orbitals, made orthogonal by Löwdin's method, and our own script averages over energy, so counts and shares are approximate.", "A shell's centre is the mean energy of the middle 80% of its filled states, over all its element's atoms, and its marks are the means around their 10% and 90% points. Its count includes its share of the bonds, so a formally empty shell has one too.", "Energies are from the Fermi level, and states are counted down to −12 eV, or −17 for Sb 5s and Sb 5p. A shell may have gaps between its marks, so its centre is a mean and needn't be a level. Weight in a distant band can pull a mark far out, and the centre too.", "Densities of states are of both spins, and are converged to about 5%, except beside narrow peaks and in dips. Those at the Fermi level are averaged over about 0.1 eV, so beside a steep edge they take in its tail.", "The rest of the states lies in shells that aren't named, such as most elements' outer s, or in no orbital, as between the atoms. Most metals' empty p shells aren't projected on, so their neighbours' counts and shares take in part of that weight.", "The empty d shell of Sr is projected on for the shares, and not for the counts.", "The d shell of Sr is wide enough to take in part of the neighbours' states, so its weight at the Fermi level can be too high.", "These states are calculated without spin–orbit coupling, which would split Sb 5p.", "The remaining notes are on the crystal's structure and ground state.", "The magnetic orders were compared without spin–orbit coupling, which is strong on Rh, and can change which is lowest."], "caution": "The crystal's structure or ground state is in some doubt; see the notes after the results.", "structure": {"cell": {"a": 6, "b": 10.667, "c": 13.556}, "sites": [["Sr", "8i", 0, 0, 0.3681], ["Rh", "4a", 0, 0, 0], ["Rh", "8e", 0.25, 0.25, 0], ["Sb", "16m", 0, 0.1625, 0.1451]], "relaxed_in": "r²SCAN", "starting_structure": "a calculated one from the Alexandria database"}, "values": {"filled_shells": {"Rh 4d": {"electrons_per_atom": 8.5, "centre_eV": -2.59, "lower_mark_eV": -4.5, "upper_mark_eV": -1.2}, "Sb 5s": {"electrons_per_atom": 1.7, "centre_eV": -9.57, "lower_mark_eV": -11.0, "upper_mark_eV": -4.3}, "Sb 5p": {"electrons_per_atom": 3.6, "centre_eV": -3.21, "lower_mark_eV": -5.5, "upper_mark_eV": -0.8}}, "states_at_the_fermi_level_per_eV_per_atom": 0.42, "mean_states_per_eV_per_atom_in_ranges_from_the_fermi_level": {"−1.5 to 0 eV": 0.65, "−0.3 to 0 eV": 0.41, "0 to 0.3 eV": 0.54, "0 to 1.5 eV": 0.5}, "shares_at_the_fermi_level_percent": {"Rh 4d": 48, "Sb 5p": 36, "Sr 4d": 10, "Sb 5s": 2, "the rest": 4}, "states_at_the_fermi_level_per_eV_per_atom_of_its_element": {"Sr 4d": 0.18, "Rh 4d": 0.6, "Sb 5s": 0.019, "Sb 5p": 0.34}}, "ground_state": {"method": "r²SCAN", "program": "our DFT code", "energy_above_hull_meV_per_atom": 122, "magnetic_order": "ferromagnetic", "kind_of_order_is_decided_in_this_method": false}, "notes_on_the_results": {"notes": ["Within 1.5 eV of the Fermi level the density of states, per eV and atom and averaged over about 0.1 eV, is highest (1.67) at −1.45 eV. Within 1.5 eV of the Fermi level it is lowest (0.36) at −0.70 eV.", "The remaining notes are on the crystal's structure and ground state.", "The magnetic order is undecided, since the lowest states are too close to rank with confidence. DFT often gives a metal weak moments that the real one lacks, so this one's may not be real."]}, "run_times": {"this_property": ["Our DFT code, r²SCAN single point with density of states, 2 runs (9 atoms, 7×7×7 k-mesh, 14×14×14 k-mesh for the density of states, spin-polarised): 91 s to 2.2 min each on 16 vCPUs (Intel Xeon).", "Of these, the runs added for the analysis of the shells (methods run: r²SCAN) used 36 vCPU-minutes.", "Of these, the runs added for the analysis of the Fermi level (methods run: r²SCAN) used 24 vCPU-minutes.", "A calculation may also rest on runs that weren't added for it."]}}